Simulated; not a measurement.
{"formula": "Pd8Ga2Al", "space_group": "C2/m", "property": "Bader charges", "method": {"name": "r²SCAN, with Bader's analysis of the density", "program": "our DFT code", "known_error": "In our tests on over 100 crystals, our DFT code's and VASP's mean charges of an element differed by 0.01 e in the median, and by about 0.3 e at most, in perchlorates, where our DFT code's match a calculation with all the electrons."}, "notes": ["Sites are numbered by element in the order of the structure's list, and are given only where an element's atoms differ by 0.05 e or more.", "A Bader charge is not an oxidation state: in a salt it's usually smaller, and in an alloy it also counts how the atoms share the space.", "Our own script averages the atoms' charges, and gives any maximum of the density on a bond between two like atoms of a non-metal or metalloid to those atoms.", "Electrons between the atoms, as in an electride, count as an atom's unless the density has a maximum there."], "structure": {"cell": {"a": 13.739, "b": 4.089, "c": 6.076, "beta": 108.33}, "sites": [["Pd", "4i", 0.0987, 0, 0.4623], ["Pd", "4i", 0.1717, 0, 0.9366], ["Pd", "4i", 0.3335, 0, 0.761], ["Pd", "4i", 0.4667, 0, 0.2449], ["Ga", "4i", 0.2956, 0, 0.3309], ["Al", "2a", 0, 0, 0]], "relaxed_in": "r²SCAN", "starting_structure": "a calculated one from the Alexandria database"}, "values": {"mean_charges_e": {"Pd": -0.4, "Ga": 0.7, "Al": 1.82}, "charges_of_unlike_sites_e": {"Pd1": -0.34, "Pd2": -0.5, "Pd3": -0.29, "Pd4": -0.48}, "mean_basin_volumes_Å3": {"Pd": 16.6, "Ga": 11.3, "Al": 6.9}}, "ground_state": {"method": "r²SCAN", "program": "our DFT code", "energy_above_hull_meV_per_atom": 44, "magnetic_order": "none"}, "run_times": {"this_property": ["Our DFT code, r²SCAN single point with Bader charges (11 atoms, 576 k-points): 16 s on 16 vCPUs (Intel Xeon)."]}}